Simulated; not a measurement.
{"formula": "InAs", "space_group": "F-43m", "property": "the elastic constants, and the bulk, shear and Young's moduli", "method": {"name": "small strains, starting from the crystal as relaxed in r²SCAN", "program": "our DFT code", "run_in": "r²SCAN", "as_run": ["Our DFT code strained the relaxed crystal, in r²SCAN."], "in_general": "The cell is strained slightly along each independent direction, its atoms are relaxed, and the elastic constants are read from the stresses, in the ground state's own method and magnetic order. The moduli are Hill's means for a dense polycrystal at 0 K. They say how a perfect crystal gives at first, and nothing of when it yields or breaks. Our DFT code, VASP or ABINIT gives the forces and stresses, and our own scripts fit the constants to them. Outside our DFT code they also relax the atoms, and they correct VASP's stress for its cutoff."}, "notes": ["Our DFT code strained the relaxed crystal, in r²SCAN."], "structure": {"cell": {"a": 6.109}, "sites": [["In", "4a", 0, 0, 0], ["As", "4c", 0.25, 0.25, 0.25]], "relaxed_in": "r²SCAN", "starting_structure": "a measured one from the Crystallography Open Database"}, "values": {"bulk_modulus_in_GPa": 57, "shear_modulus_in_GPa": 29, "Young's_modulus_in_GPa": 74}, "notes_on_the_results": {"notes": ["Elastic constants in GPa (atoms relaxed under strains of about 2%): C₁₁ = 82.3, C₁₂ = 45.0, C₄₄ = 38.4.", "A polycrystal, by Hill's mean: bulk modulus 57.4 GPa, shear modulus 28.8 GPa, Young's modulus 73.9 GPa, Poisson's ratio 0.29."]}, "run_times": {"this_calculation": ["Our DFT code, r²SCAN relaxation in a fixed cell for the elastic constants, 2 runs (2 atoms, 19×19×19 k-mesh, 3 steps): 36 to 83 s each on 16 vCPUs (Intel Xeon)."]}}